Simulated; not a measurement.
{"series": "The ions of TiCp₂₋ₙ(NMe2)ₙ, in the gas", "what_changes": "the number of Cp ligands that NMe2 replaces, n", "about": "These values are gathered from the members' own records, and the series may have further members that aren't given here. A pair of members is compared in the methods that have both. The methods disagree on it if two put it in opposite orders, each by more than any stated margin, and it's otherwise too close to tell if one is within that margin. Signs are counted likewise. A percentage is null where the mean size is within the margin. Agreement between methods doesn't show that they're right.", "quantities": [{"quantity": "the vertical ionisation energy, in eV", "methods_and_checks": ["Single points in PySCF, in a triple-zeta basis with diffuse functions (quadruple zeta for CCSD(T)), on ωB97X-D3(BJ) structures, with a shared spin–orbit shift and, unless the value is vertical, zero-point energy. A member may never have been made. The check that follows covers only the members that are marked as within it. On 24 measured vertical ionisation energies of transition metals' compounds (d⁰ and d¹⁰ halides and oxides, metallocenes and two carbonyls), ωB97M-V is off by a mean of 0.22 eV (2.3%), which passes the limit of 5% that was set beforehand, as do its trends."], "members": [{"member": "TiCp2", "ωB97M-V": 5.93, "PBE0-D3(BJ)": 5.88, "r²SCAN-D4": 5.9, "B2GP-PLYP-D3(BJ)": 5.78}, {"member": "TiCp(NMe2)", "ωB97M-V": 5.86, "PBE0-D3(BJ)": 5.83, "r²SCAN-D4": 5.84, "B2GP-PLYP-D3(BJ)": 5.74, "CCSD(T)": 5.84}, {"member": "Ti(NMe2)2", "ωB97M-V": 5.8, "PBE0-D3(BJ)": 5.82, "r²SCAN-D4": 5.83, "B2GP-PLYP-D3(BJ)": 5.73, "CCSD(T)": 5.82}], "agreement": {"margin": 0.05, "all methods": {"on_each_member's_sign": {"agree": 3, "disagree": 0}, "on_each_pair's_order": {"agree": 0, "disagree": 0, "too_close_to_tell": 3}}, "PBE0-D3(BJ) against ωB97M-V": {"on_each_member's_sign": {"agree": 3, "disagree": 0}, "on_each_pair's_order": {"agree": 1, "disagree": 0, "too_close_to_tell": 2}, "mean_difference": -0.02, "mean_absolute_difference_as_percent_of_the_mean_size": 0.6, "mean_absolute_difference_in_changes_between_members_as_percent_of_their_mean_size": 53.8}, "r²SCAN-D4 against ωB97M-V": {"on_each_member's_sign": {"agree": 3, "disagree": 0}, "on_each_pair's_order": {"agree": 2, "disagree": 0, "too_close_to_tell": 1}, "mean_difference": -0.00667, "mean_absolute_difference_as_percent_of_the_mean_size": 0.5, "mean_absolute_difference_in_changes_between_members_as_percent_of_their_mean_size": 46.2}, "B2GP-PLYP-D3(BJ) against ωB97M-V": {"on_each_member's_sign": {"agree": 3, "disagree": 0}, "on_each_pair's_order": {"agree": 0, "disagree": 0, "too_close_to_tell": 3}, "mean_difference": -0.113, "mean_absolute_difference_as_percent_of_the_mean_size": 1.9, "mean_absolute_difference_in_changes_between_members_as_percent_of_their_mean_size": 61.5}, "CCSD(T) against ωB97M-V": {"on_each_member's_sign": {"agree": 2, "disagree": 0}, "on_each_pair's_order": {"agree": 0, "disagree": 0, "too_close_to_tell": 1}, "mean_difference": 0.0, "mean_absolute_difference_as_percent_of_the_mean_size": 0.3, "mean_absolute_difference_in_changes_between_members_as_percent_of_their_mean_size": 66.7}}}, {"quantity": "the adiabatic ionisation energy, in eV", "methods_and_checks": ["Single points in PySCF, in a triple-zeta basis with diffuse functions (quadruple zeta for CCSD(T)), on ωB97X-D3(BJ) structures, with a shared spin–orbit shift and, unless the value is vertical, zero-point energy. A member may never have been made. Each ion has the lowest form that any start reached. Other isomers weren't searched for, and may lie lower. The check that follows covers only the members that are marked as within it. On 23 measured adiabatic ionisation energies of transition metals' compounds (small oxides, carbonyls, Cp compounds and three monofluorides), ωB97M-V is off by a mean of 0.22 eV (2.9%), which passes the limit of 5% that was set beforehand, as do its trends."], "members": [{"member": "TiCp2", "ωB97M-V": 5.84, "PBE0-D3(BJ)": 5.75, "r²SCAN-D4": 5.73, "B2GP-PLYP-D3(BJ)": 5.68}, {"member": "TiCp(NMe2)", "ωB97M-V": 5.62, "PBE0-D3(BJ)": 5.57, "r²SCAN-D4": 5.57, "B2GP-PLYP-D3(BJ)": 5.5, "CCSD(T)": 5.56}, {"member": "Ti(NMe2)2", "ωB97M-V": 5.7, "PBE0-D3(BJ)": 5.73, "r²SCAN-D4": 5.77, "B2GP-PLYP-D3(BJ)": 5.66, "CCSD(T)": 5.75}], "agreement": {"margin": 0.05, "all methods": {"on_each_member's_sign": {"agree": 3, "disagree": 0}, "on_each_pair's_order": {"agree": 2, "disagree": 0, "too_close_to_tell": 1}}, "PBE0-D3(BJ) against ωB97M-V": {"on_each_member's_sign": {"agree": 3, "disagree": 0}, "on_each_pair's_order": {"agree": 2, "disagree": 0, "too_close_to_tell": 1}, "mean_difference": -0.0367, "mean_absolute_difference_as_percent_of_the_mean_size": 1.0, "mean_absolute_difference_in_changes_between_members_as_percent_of_their_mean_size": 54.5}, "r²SCAN-D4 against ωB97M-V": {"on_each_member's_sign": {"agree": 3, "disagree": 0}, "on_each_pair's_order": {"agree": 2, "disagree": 0, "too_close_to_tell": 1}, "mean_difference": -0.03, "mean_absolute_difference_as_percent_of_the_mean_size": 1.3, "mean_absolute_difference_in_changes_between_members_as_percent_of_their_mean_size": 81.8}, "B2GP-PLYP-D3(BJ) against ωB97M-V": {"on_each_member's_sign": {"agree": 3, "disagree": 0}, "on_each_pair's_order": {"agree": 2, "disagree": 0, "too_close_to_tell": 1}, "mean_difference": -0.107, "mean_absolute_difference_as_percent_of_the_mean_size": 1.9, "mean_absolute_difference_in_changes_between_members_as_percent_of_their_mean_size": 54.5}, "CCSD(T) against ωB97M-V": {"on_each_member's_sign": {"agree": 2, "disagree": 0}, "on_each_pair's_order": {"agree": 1, "disagree": 0}, "mean_difference": -0.005, "mean_absolute_difference_as_percent_of_the_mean_size": 1.0, "mean_absolute_difference_in_changes_between_members_as_percent_of_their_mean_size": 137.5}}}, {"quantity": "the adiabatic electron affinity, in eV", "methods_and_checks": ["Single points in PySCF, in a triple-zeta basis with diffuse functions (quadruple zeta for CCSD(T)), on ωB97X-D3(BJ) structures, with a shared spin–orbit shift and, unless the value is vertical, zero-point energy. A member may never have been made. Each ion has the lowest form that any start reached. Other isomers weren't searched for, and may lie lower. The check that follows covers only the members that are marked as within it. On 36 measured adiabatic electron affinities of transition metals' compounds (mostly oxides and carbonyls, with only two halides), ωB97M-V is off by a mean of 0.20 eV (9.8%), which passes the limit of 12% that was set beforehand, as do its trends."], "members": [{"member": "TiCp2", "note": "The lowest form found of TiCp2⁻ doesn't hold its electron in ωB97M-V."}, {"member": "TiCp(NMe2)", "note": "The methods disagree on the spin of TiCp(NMe2)⁻: the doublet is lower in ωB97M-V, by up to 0.03 eV. The relaxed TiCp(NMe2)⁻ is taken as the quartet in every method. TiCp(NMe2)⁻ holds its electron so weakly that more diffuse functions might bind it markedly more.", "ωB97M-V": 0.02, "PBE0-D3(BJ)": 0.22, "r²SCAN-D4": 0.28, "B2GP-PLYP-D3(BJ)": 0.09}, {"member": "Ti(NMe2)2", "note": "In the reference determinant of CCSD(T), Ti(NMe2)2⁻ is a mixture of spins (⟨S²⟩ is 1.24, against 0.75 for a pure doublet), which makes CCSD(T) and B2GP-PLYP-D3(BJ) less sure.", "ωB97M-V": 0.4, "PBE0-D3(BJ)": 0.25, "r²SCAN-D4": 0.19, "B2GP-PLYP-D3(BJ)": 0.18, "CCSD(T)": 0.44}], "agreement": {"margin": 0.05, "all methods": {"on_each_member's_sign": {"agree": 1, "disagree": 0, "too_close_to_tell": 1}, "on_each_pair's_order": {"agree": 0, "disagree": 1}}, "PBE0-D3(BJ) against ωB97M-V": {"on_each_member's_sign": {"agree": 1, "disagree": 0, "too_close_to_tell": 1}, "on_each_pair's_order": {"agree": 0, "disagree": 0, "too_close_to_tell": 1}, "mean_difference": 0.025, "mean_absolute_difference_as_percent_of_the_mean_size": 83.3, "mean_absolute_difference_in_changes_between_members_as_percent_of_their_mean_size": 92.1}, "r²SCAN-D4 against ωB97M-V": {"on_each_member's_sign": {"agree": 1, "disagree": 0, "too_close_to_tell": 1}, "on_each_pair's_order": {"agree": 0, "disagree": 1}, "mean_difference": 0.025, "mean_absolute_difference_as_percent_of_the_mean_size": 111.9, "mean_absolute_difference_in_changes_between_members_as_percent_of_their_mean_size": 123.7}, "B2GP-PLYP-D3(BJ) against ωB97M-V": {"on_each_member's_sign": {"agree": 1, "disagree": 0, "too_close_to_tell": 1}, "on_each_pair's_order": {"agree": 1, "disagree": 0}, "mean_difference": -0.075, "mean_absolute_difference_as_percent_of_the_mean_size": 69.0, "mean_absolute_difference_in_changes_between_members_as_percent_of_their_mean_size": 76.3}}}, {"quantity": "the peak of the total cross section for ionisation by electrons, in Å²", "methods_and_checks": ["The binary-encounter-Bethe (BEB) model, on PySCF's Hartree–Fock orbitals with its threshold moved to DFT's ionisation energy, or on G₀W₀'s levels from ωB97X-D3(BJ). Both have core potentials beyond Ne. On 1 measured peak cross section of a transition metal's compound, BEB on Hartree–Fock's levels is off by 0.30 Å² (2.0%), but that is too few to judge."], "members": [{"member": "TiCp2", "BEB on Hartree–Fock's levels": 25.7, "BEB on G₀W₀'s levels": 29.2}, {"member": "TiCp(NMe2)", "BEB on Hartree–Fock's levels": 22.8, "BEB on G₀W₀'s levels": 26.1}, {"member": "Ti(NMe2)2", "BEB on Hartree–Fock's levels": 19.9, "BEB on G₀W₀'s levels": 23.0}], "agreement": {"BEB on G₀W₀'s levels against BEB on Hartree–Fock's levels": {"on_each_member's_sign": {"agree": 3, "disagree": 0}, "on_each_pair's_order": {"agree": 3, "disagree": 0}, "mean_difference": 3.3, "mean_absolute_difference_as_percent_of_the_mean_size": 14.5, "mean_absolute_difference_in_changes_between_members_as_percent_of_their_mean_size": 6.9}}}, {"quantity": "the mean static electronic polarisability, in Å³", "methods_and_checks": ["ωB97M-V without its VV10 term, in PySCF, with all electrons in x2c-TZVPPall and diffuse functions. The polarisability is the electronic part alone, from the dipole in small static fields. The check that follows covers only the members that are marked as within it. On 16 measured polarisabilities (of hydrides, halides, three metallocenes and OsO4), ωB97M-V is off by a mean of 0.31 Å³ (3.6%), which passes the limit of 6% that was set beforehand, as do its trends."], "members": [{"member": "TiCp2", "ωB97M-V": 19.5}, {"member": "TiCp(NMe2)", "ωB97M-V": 18.8}, {"member": "Ti(NMe2)2", "ωB97M-V": 20.0}]}]}